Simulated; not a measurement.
{"formula": "ScHSe", "space_group": "P-6m2", "property": "spin–orbit splittings at the band edges", "method": {"name": "r²SCAN with spin–orbit coupling", "program": "dft", "known_error": "In our tests on 11 semiconductors with no atom heavier than tellurium, r²SCAN's split-off energies were typically 5% under the measured ones (in Carrier and Wei, arXiv:cond-mat/0403409), while its gaps are usually too narrow, and its spin splittings have had only one test against measurement (Sakano et al., arXiv:1205.3005)."}, "notes": ["The bands, and so the gap, were made self-consistent with spin–orbit coupling, with no atom moved."], "values": {"r²SCAN_gap_without_the_coupling_eV": 1.07, "r²SCAN_gap_with_the_coupling_eV": 1.05, "valence_top_at": "A", "conduction_bottom_at": "A", "valence_spin_splitting_meV": 0, "valence_spin_splitting_coefficient_α_eV_Å": "under 0.05", "conduction_spin_splitting_meV": 0, "conduction_spin_splitting_coefficient_α_eV_Å": "under 0.05"}, "structure": {"cell": {"a": 3.606, "c": 3.702}, "sites": [["Sc", "1a", 0, 0, 0], ["H", "1c", "1/3", "2/3", 0], ["Se", "1f", "2/3", "1/3", 0.5]], "relaxed_in": "r²SCAN", "starting_structure": "a calculated one, made by putting other elements into a structure from the Materials Project or the Crystallography Open Database and relaxing it with the learned potential PET-OMat"}, "ground_state": {"method": "r²SCAN", "program": "dft", "energy_above_hull_meV_per_atom": 0, "magnetic_order": "none"}, "notes_on_the_results": {"notes": ["Without the coupling, neither edge is a threefold level that lies clear of the other bands, so no split-off energy is given.", "Spins at the valence edge: the band's two branches lie within 1 meV of each other. Near A they have no splitting that is linear in k, or one with a coefficient under 0.05 eV Å.", "Spins at the conduction edge: the band's two branches lie within 1 meV of each other. Near A they have no splitting that is linear in k, or one with a coefficient under 0.05 eV Å. The fit gives about 0.037, which is too small to be resolved here.", "The remaining notes are on the crystal's structure and ground state.", "At its size, the gap in r²SCAN is typically 20 to 40% too narrow, by our tests, and can be under half the real one."]}, "run_times": {"this_property": ["r²SCAN+SOC single point with band energies (3 atoms, 294 k-points, with a search for the band edges over many further k-points): 5 s on 4 vCPUs (AMD EPYC)."]}}